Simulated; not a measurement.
{"step": "cyclo[CH(O)CHCHCHCH]* → (Cp)* + O*", "abbreviations": {"Cp": "cyclopentadienyl, C5H5"}, "face": "Rh(111)", "about": "Part of a network of reactions for the thermal atomic layer deposition of Rh on itself. The slab was cut from the crystal at rev-vdW-DF2's lattice (a = 3.811 Å), and is 6.6 Å thick, with its lowest 50% of atoms held. In rev-vdW-DF2's tests of this slab with Cl, CO and an adatom, a finer k-mesh than the energies' moved an energy of adsorption by up to 0.01 eV (0.6%), a wider cell (where the site was the same) by 0.04 eV (2.1%), and more held layers by 0.06 eV (3.0%), where the percentages are of those energies' mean size. The clean slab has no moment in rev-vdW-DF2, but r²SCAN+rVV10 has a magnetic state that is 3 meV an atom lower, which isn't used.", "method": "Plane-wave PAW DFT in our DFT code. rev-vdW-DF2 made the structures and vibrations, from starts that learned potentials proposed, and r²SCAN+rVV10, optB88-vdW and RPBE are single points on those structures. optB88-vdW is close kin to rev-vdW-DF2, so their agreement shows little, and RPBE has no dispersion, so it binds large fragments too weakly. A star marks what is adsorbed. Each fragment is alone in its cell on a clean face, where a film that grows is crowded and rough. Energies are electronic, with no zero-point energy unless they say so. The slab is Rh64, with its lowest 32 atoms held, in a cell of 1.01 nm² by 22.5 Å, with a dipole correction. Its k-mesh is 2×2 shifted for structures and 3×3 shifted for energies, which are extrapolated from a Gaussian smearing of 0.2 eV. Each energy had a search for lower electronic states. rev-vdW-DF2's also tested for a magnet, and the other methods have spin only where it found one. Wavenumbers are with the slab held still, so by the reduced mass the stretch of a bond to one of its atoms is too low, by up to about half where that atom is much the lighter. Reactants and products are each at their lowest found, and apart, from runs that aren't among those timed here. Atoms count as bonded within 1.22 times the sum of their covalent radii plus 0.1 Å, and hollows of different stacking aren't told apart.", "search": "The learned potential PET-MAD began 18 scans and 40 guesses with the bonds half made, and refined the lowest, which it also tried at 24 other places. Another learned potential climbed from 32 copies of the lowest tops. DFT tried 3 of the lowest paths, and a lower one may exist. Moves between sites and conformers are taken to be faster than the step. One calculator jumped between all these structures, which is the likely cause of any warning on its trajectory's energy.", "known_errors": ["Against 15 barriers of small molecules on Ru, Rh, Ir and NiAl, derived from measurements (three are those of functionals that match molecular beams, one of them RPBE), the mean absolute error was 0.41 eV (46% of the mean size) in rev-vdW-DF2, 0.50 (55%) in r²SCAN+rVV10, 0.35 (39%) in optB88-vdW and 0.16 (18%) in RPBE. On average rev-vdW-DF2 put the 7 from the gas 0.56 eV (77%) too low, the 5 splittings on the surface 0.29 eV (31%) too low and the 3 recombinations 0.28 eV (22%) too high. In rev-vdW-DF2, 29 differences between them of over 0.2 eV (0.87 on average) were 58% off, and 86% had the right sign. So rev-vdW-DF2 missed our pass mark (0.2 eV and 25%, with differences under 50% off and 85% right in sign). RPBE met it. Trends between faces are barely tested. No measured case had a halogen, a precursor or a large ligand, or was on Mo or a silicide.", "A random 162 steps were searched again on PET-MAD alone, about three times as hard and from another seed. In rev-vdW-DF2 its top was over 0.1 eV lower (about 14% of a typical barrier) in 24, and that much higher in 11. Only 10 of the lower ones were converged saddles that lead to the products, and those were at most 0.5 eV lower.", "As a test of the program alone, VASP made r²SCAN+rVV10 single points on the same structures for 1099 steps of smaller fragments without spin. Its barriers differed from our DFT code's by a mean 0.004 eV (0.6% of their mean size), and by at most 0.03."], "outcome": "The top is a saddle that was converged on DFT's forces, with a negative curvature along its mode. DFT relaxations from its two sides gave the structures before and after it. Those could stop at 0.05 eV/Å, so either may be a shelf and no true minimum.", "top_above_the_reactants_eV": {"rev-vdW-DF2": 0.56, "r²SCAN+rVV10": 0.57, "optB88-vdW": 0.56, "RPBE": 0.66, "range": "0.10 eV, 17% of their mean size (0.01 eV without RPBE)"}, "reaction_energy_eV": {"rev-vdW-DF2": -0.99, "r²SCAN+rVV10": -1.1, "optB88-vdW": -0.97, "RPBE": -0.95, "range": "0.15 eV, 15% of their mean size (0.13 eV without RPBE)", "signs": "agree"}, "rates": {"about": "By transition-state theory, at kT/h over the highest in free energy of the top and the two sides, with no tunnelling, diffusion or count of equivalent paths. Where two fragments meet, a constant is per site, and is to be multiplied by both coverages. The adsorbate's atoms vibrate harmonically on a rigid slab, with imaginary modes and those under 50 cm⁻¹ raised to that, which understates the entropy of what is loosely bound.", "°C": [200, 300, 400], "forward": {"rev-vdW-DF2_zero_point_change_to_the_top_eV": -0.04, "rev-vdW-DF2_prefactor_over_the_top_at_300_°C_per_s": "6.7e+12", "log10_rate_constant_per_s": {"rev-vdW-DF2": [7.3, 8.3, 9.0], "r²SCAN+rVV10": [7.2, 8.2, 8.9], "optB88-vdW": [7.3, 8.3, 9.0], "RPBE": [6.1, 7.4, 8.2], "range": [1.2, 0.9, 0.8], "range_without_RPBE": [0.1, 0.1, 0.1]}}, "backward": {"rev-vdW-DF2_zero_point_change_to_the_top_eV": -0.02, "rev-vdW-DF2_prefactor_over_the_top_at_300_°C_per_s": "4.4e+12", "log10_rate_constant_per_s": {"rev-vdW-DF2": [-3.7, -0.8, 1.2], "r²SCAN+rVV10": [-5.0, -1.9, 0.3], "optB88-vdW": [-3.5, -0.6, 1.4], "RPBE": [-4.4, -1.4, 0.7], "range": [1.5, 1.3, 1.1], "range_without_RPBE": [1.5, 1.3, 1.1]}}}, "in_rev-vdW-DF2": {"apart": {"cyclo[CH(O)CHCHCHCH]*": "O to 1 Rh; C to 1 Rh (×4)", "(Cp)*": "C to 1 Rh (×5)", "O*": "O to 3 Rh"}, "along_the_path": {"before": {"eV_against_the_top_on_the_structures_mesh": -0.37, "parting_O1–C2_Å": 1.46, "bonded": "O to 2 Rh; C to 1 Rh (×4)"}, "top": {"eV_against_the_top_on_the_structures_mesh": 0.0, "parting_O1–C2_Å": 1.89, "bonded": "O to 3 Rh; C to 1 Rh (×4)"}, "after": {"eV_against_the_top_on_the_structures_mesh": -1.56, "parting_O1–C2_Å": 3.04, "bonded": "O to 3 Rh; C to 1 Rh (×5)"}}, "at_the_top": {"bonds_to_the_slab_Å": {"O1–Rh(s)": [1.99, 2.09, 2.13], "C4–Rh(s)": [2.21], "C6–Rh(s)": [2.18], "C8–Rh(s)": [2.1], "C10–Rh(s)": [2.18]}, "own_bonds_Å": {"C2–C4": 1.47, "C4–C6": 1.44, "C6–C8": 1.48, "C2–C10": 1.46, "C8–C10": 1.49}, "bader_charge_e": -0.68, "bader_charges_e": {"O1": -0.78, "C2": 0.12, "C4": -0.08, "C6": -0.09, "C8": -0.08, "C10": -0.09}, "work_function_eV": {"clean": 5.43, "with_it": 4.44}, "d_band_centre_of_the_bonded_atoms_when_clean_eV": -1.77, "largest_move_of_a_slab_atom_Å": 0.23, "wavenumbers_cm-1": "423i 128 155 176 268 303 372 384 419 568 579 729 740 780 804 858 882 919 930 962 1014 1022 1034 1220 1242 1264 1324 1338 3010 3048 3060 3071 3102", "structure_Å": "O1 0.00 0.00 1.37; C2 0.77 -1.20 2.61; H3 0.39 -0.59 3.42; C4 2.21 -1.31 2.36; H5 2.92 -0.59 2.77; C6 2.51 -2.70 2.15; H7 3.46 -3.17 2.45; C8 1.25 -3.48 2.07; H9 1.18 -4.44 2.59; C10 0.16 -2.48 2.23; H11 -0.80 -2.78 2.66; Rh(s) -0.15 -1.76 0.19; Rh(s) -1.49 0.66 0.06; Rh(s) 1.28 0.69 0.01; Rh(s) 2.63 -1.68 0.22; Rh(s) 1.24 -4.05 0.05"}}, "run_times": ["a search for a fragment's poses with the learned potential PET-MAD (75 atoms): 420 s on 16 vCPUs (AMD EPYC).", "a search for a step's saddles with the learned potential PET-MAD (75 atoms): 898 s on 16 vCPUs (AMD EPYC).", "rev-vdW-DF2 search for a saddle and its ends in our DFT code, with the learned potential PET-MAD choosing the steps (75 atoms): 604 s on 16 vCPUs (AMD EPYC).", "rev-vdW-DF2 relaxation of a slab in our DFT code (64 atoms): 27 s on 16 vCPUs (AMD EPYC).", "rev-vdW-DF2 single point on a slab in our DFT code, with a search for lower electronic states, 3 runs (64 to 75 atoms): 21 to 285 s each on 16 vCPUs (AMD EPYC).", "r²SCAN+rVV10 single point on a slab in our DFT code, with a search for lower electronic states, 2 runs (64 to 75 atoms): 103 to 118 s each on 16 vCPUs (AMD EPYC).", "optB88-vdW single point on a slab in our DFT code, with a search for lower electronic states, 2 runs (64 to 75 atoms): 43 to 44 s each on 16 vCPUs (AMD EPYC).", "RPBE single point on a slab in our DFT code, with a search for lower electronic states, 2 runs (64 to 75 atoms): 26 to 35 s each on 16 vCPUs (AMD EPYC).", "searches for saddles and their ends with a learned potential, and not DFT (75 atoms): 16 s on one shared H100.", "rev-vdW-DF2 force constants of an adsorbate by finite differences in our DFT code, 2 runs (75 atoms): 400 to 488 s each on 16 vCPUs (AMD EPYC)."]}